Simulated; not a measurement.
{"formula": "K3CaHg2F9", "space_group": "P-3m1", "property": "effective masses", "method": {"name": "r²SCAN without spin–orbit coupling or phonons, as the bare bands' conductivity masses, averaged over each edge's carriers at 300 K", "program": "The DFT code and BoltzTraP2 26.3.1", "known_error": "In our tests against HSE06 with spin–orbit coupling, r²SCAN's mean masses were 8% off for the electrons of 12 semiconductors and 13% off for the holes of nine, which were mostly too light."}, "notes": ["A carrier's mass is the harmonic mean over directions.", "The distance to the next band is the least at one k-point, among the states within 0.1 eV of the edge.", "Spin–orbit coupling on its heavy atoms can change the masses markedly.", "The remaining notes are on the crystal's structure and ground state.", "The gap of a halide in r²SCAN is typically 25 to 35% too narrow, by our tests.", "With spin–orbit coupling a gap in r²SCAN is usually too narrow, so it needn't be nearer the real one than the gap without."], "structure": {"cell": {"a": 6.347, "c": 7.788}, "sites": [["K", "1a", 0, 0, 0], ["K", "2d", "1/3", "2/3", 0.2781], ["Ca", "1b", 0, 0, 0.5], ["Hg", "2d", "1/3", "2/3", 0.8211], ["F", "3e", 0.5, 0, 0], ["F", "6i", 0.1571, 0.8429, 0.6763]], "relaxed_in": "r²SCAN", "starting_structure": "a calculated one from the Alexandria database"}, "values": {"electron_mass_mₑ": 0.58, "electron_masses_by_direction_mₑ": {"in the ab plane": 0.52, "along c": 0.75}, "electron_density_of_states_mass_mₑ": 0.58, "effective_density_of_conduction_states_at_300_K_per_cm3": 1.1e+19, "conduction_bottom_at": "Γ", "distance_to_the_next_conduction_band_eV": 2.26, "hole_mass_mₑ": 2.3, "hole_masses_by_direction_mₑ": {"in the ab plane": 2.1, "along c": 2.8}, "hole_density_of_states_mass_mₑ": 10, "effective_density_of_valence_states_at_300_K_per_cm3": 8.5e+20, "valence_top_at": "L", "distance_to_the_next_valence_band_eV": 0.0}, "ground_state": {"method": "r²SCAN", "program": "dft", "energy_above_hull_meV_per_atom": 54, "magnetic_order": "none"}, "notes_on_the_results": {"notes": ["The valence band comes within 0.02 eV of its top at Γ too."]}, "run_times": {"this_property": ["r²SCAN single point with band energies, 3 runs (15 atoms, 36 k-points): from 9 s (bands at 1 k-point) to 17 s (bands at 31 k-points) on 4 vCPUs (Intel Xeon), summing to 40 s.", "r²SCAN single point with band energies, 4 runs (15 atoms, 36 k-points): from 18 s (bands at 320 k-points) to 31 s (bands at 203 k-points) on 16 vCPUs, summing to 92 s.", "BoltzTraP2, band interpolation and Boltzmann transport (15 atoms, 3 bands, 424 irreducible k-points): 12 s on 4 vCPUs (AMD EPYC).", "Together these used 28 vCPU-minutes."]}}